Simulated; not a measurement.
{"formula": "Y3Pt2Zn4", "space_group": "C2/m", "property": "optical response and colour of a metal", "method": {"name": "r²SCAN", "program": "dft", "known_error": "In our tests on 21 metals, its reflectance near 633 nm missed the measured one by 4 percentage points in the median, but by 19 to 28 in copper, TiN and AuAl₂, and in an earlier test by 38 in VN."}, "notes": ["The spectrum is that of independent particles, without local fields or spin–orbit coupling. The free electrons' damping isn't calculated, but taken as 0.1 eV. The transitions between bands are smeared by 0.1 eV, and their lifetimes, which would smooth peaks and dips, are left out.", "A reflectance is a flat surface's at normal incidence, and the colour is that of its mirror reflection in daylight. They and ε are means over polarisations. The film is free-standing and has that mean ε, and the sunlight is AM1.5G. The sphere is far smaller than the wavelength, and a value for a range is a mean over photon energy. The dip is the lowest clear local minimum from 390 to 750 nm, and its place is only rough.", "The lowest plasmon is taken as the first energy at which ε₁ rises through zero with an ε₂ under 2, or under 5 if that zero is sharp. The strongest peak of energy loss can lie far higher. Over 8 eV ε₁ often grazes zero, so the plasmon can be many eV wide, and another zero could have counted. Its energy hasn't been tested against measurement."], "structure": {"cell": {"a": 10.578, "b": 4.375, "c": 8.388, "beta": 113.84}, "sites": [["Y", "2a", 0, 0, 0], ["Y", "4i", 0.3189, 0, 0.3511], ["Pt", "4i", 0.4004, 0, 0.7335], ["Zn", "4i", 0.0339, 0, 0.374], ["Zn", "4i", 0.2821, 0, 0.9517]], "relaxed_in": "r²SCAN", "starting_structure": "a calculated one from the Alexandria database"}, "values": {"unscreened_plasma_energy_of_free_electrons_eV": 4.3, "least_unscreened_plasma_energy_over_polarisations_eV": 3.73, "polarisation_of_plasmon_and_onset": "in the direction in which the crystal conducts best", "lowest_plasmon_eV": 13.22, "interband_onset_eV": null, "reflectance_percent": {"450 nm": 43, "550 nm": 62, "633 nm": 67, "650 nm": 67}, "permittivity_at_633_nm": {"ε1": -9.9, "ε2": 12}, "dip_in_reflectance": {"wavelength_nm": 400, "reflectance_percent": 34}, "interband_ε2": {"0.5 eV": 88, "0.75 eV": 58, "1 eV": 39, "1.25 eV": 25, "1.5 eV": 20, "2 eV": 11, "3 eV": 6.5, "5 eV": 6.1}, "plasmonic_quality_−ε1/ε2_at_633_nm": 0.83, "colour_CIELAB": {"L*": 83, "a*": -2, "b*": 17, "C*": 17}, "sunlight_absorbed_by_an_opaque_piece_percent": 34, "daylight_through_a_10_nm_film_percent": 39, "width_of_hyperbolic_range_eV": 0.0, "absorption_of_a_small_sphere_in_water_um2_per_um3": {"400 to 700 nm": 29, "700 to 1350 nm": 4.5}, "mean_interband_ε2_from_800_to_2500_nm": 42}, "ground_state": {"method": "r²SCAN", "program": "dft", "energy_above_hull_meV_per_atom": 41, "magnetic_order": "none"}, "notes_on_the_results": {"notes": ["The free electrons' plasma energy is 4.30 eV (5.1 along b, 4.0 perpendicular to the bc plane and 3.7 along c). The plasmon is given for light polarised in the direction in which the crystal conducts best. That polarisation's ε₁ first rises through zero at 2.96 eV, but with an ε₂ of 5.4 that is too damped to count as a plasmon. The lowest zero that is sharp, or has little loss, is the plasmon at 13.22 eV.", "Up to 8 eV, the mean ε₂ of the transitions between bands has a local peak of 8.8 at 3.8 eV. For light polarised in the direction in which the crystal conducts best, the ε₂ of the transitions between bands is already over 1 at 0.3 eV, the lowest energy that is looked at, so no onset is given. A clear window, in which it stays under 1 just above the plasmon, is looked for only where the plasmon lies under 5 eV.", "At 633 nm, by axis, ε is −13 + 9.8i along b, −11 + 12i at 28° from c and −5.5 + 14i at 51° from a. Depending on the polarisation, the reflectance runs from 59 to 74%, a contrast of 15 points.", "Between 0.5 and 5 eV, a small sphere of it in water absorbs with its most prominent peak at 2.72 eV, where its cross-section for each volume is 45 μm² per μm³ and ε is −2.3 + 5.2i for the polarisation that absorbs most. By 5 eV that cross-section has risen further, to 77. The sphere's plasmon needs ε₁ near −3.5 and a small ε₂.", "From 2.93 eV to 4.33 eV, ε₁ is negative for one polarisation and positive for another, and that is the widest of several such stretches. But to count as hyperbolic it has to be larger in size than ε₂ in both, and no such range is 0.05 eV wide. Within that stretch it comes nearest at 3.87 eV, where ε is −1.6 + 8.3i at 49° from c and 1.7 + 9.1i at 25° from a."]}, "run_times": {"this_property": ["r²SCAN single point with independent-particle optics (9 atoms, 384 k-points, 96-point k-mesh for the optics, 138 bands, k·p interpolation between the k-points): 42 s on 16 vCPUs (AMD EPYC)."]}}